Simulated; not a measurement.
{"formula": "Sc4Si2N", "space_group": "I4/mmm", "property": "electric field gradients and quadrupole couplings", "method": {"name": "r²SCAN", "program": "dft", "known_error": "In our tests on 74 crystals, none a known magnet or with a U, 83 quadrupole couplings lay typically 10% from the measured ones, but small ones can be far off, and in four salts with nearly degenerate d orbitals Fe's Mössbauer splittings were mostly 1.6 to 3 times too large."}, "notes": ["The gradients are for atoms at rest. Vzz is the tensor's principal value of largest size. A coupling is the size of eQVzz/h, for the isotope's tabulated quadrupole moment Q (Stone, IAEA, INDC(NDS)-0833, 2021). A site's number counts its element's sites in the structure's order.", "The gradients are those of the magnetic state, whose order, uneven filling of the orbitals or slight distortion can give a site a gradient or an asymmetry that the structure's symmetry forbids. Where it makes a site's atoms differ, the largest is given. An NQR line leaves out the hyperfine field of that order, which would split it."], "caution": "Some of these results are doubtful; see the notes after them.", "values": {"sites": {"Sc1": {"Vzz_1e21_V_per_m2": -9.77, "asymmetry": 0.14, "Vzz_axis": "at right angles to c (towards a neighbouring N)", "isotope": "45Sc", "quadrupole_coupling_size_MHz": 52.0, "highest_NQR_line_MHz": 11.1}, "Sc2": {"Vzz_1e21_V_per_m2": -3.95, "asymmetry": 0.0, "Vzz_axis": "along c (towards a neighbouring N)", "isotope": "45Sc", "quadrupole_coupling_size_MHz": 21.0, "highest_NQR_line_MHz": 4.51}, "Si": {"Vzz_1e21_V_per_m2": -1.57, "asymmetry": 0.0}, "N": {"Vzz_1e21_V_per_m2": 3.1, "asymmetry": 0.0, "isotope": "14N", "quadrupole_coupling_size_MHz": 1.53, "highest_NQR_line_MHz": 1.15}}}, "structure": {"cell": {"a": 4.218, "c": 14.206}, "sites": [["Sc", "4c", 0, 0.5, 0], ["Sc", "4e", 0, 0, 0.1651], ["Si", "4e", 0, 0, 0.3604], ["N", "2a", 0, 0, 0]], "relaxed_in": "r²SCAN", "starting_structure": "a calculated one from the Alexandria database"}, "ground_state": {"method": "r²SCAN", "program": "dft", "energy_above_hull_meV_per_atom": 94, "magnetic_order": "ferromagnetic", "kind_of_order_is_decided_in_this_method": false}, "notes_on_the_results": {"notes": ["At Si and N, a coarser mesh of k-points may change the gradient by up to a quarter, or by 0.04 × 10²¹ V/m² where it is small.", "The remaining notes are on the crystal's structure and ground state.", "The magnetic order is undecided, since the lowest states are too close to rank with confidence. DFT often gives a metal weak moments that the real one lacks, so this one's may not be real."]}, "run_times": {"this_property": ["r²SCAN single point with electric field gradients, 2 runs (7 atoms, spin-polarised): 25 s (3,200 k-points) and 27 s (1,728 k-points) on 16 vCPUs (AMD EPYC)."]}}